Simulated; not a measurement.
{"formula": "Nb6RuPt", "space_group": "Pm-3", "property": "Bader charges", "method": {"name": "r²SCAN, with Bader's analysis of the density", "program": "our DFT code", "known_error": "In our tests on over 100 crystals, our DFT code's and VASP's mean charges of an element differed by 0.01 e in the median, and by about 0.3 e at most, in perchlorates, where our DFT code's match a calculation with all the electrons."}, "notes": ["A Bader charge is not an oxidation state: in a salt it's usually smaller, and in an alloy it also counts how the atoms share the space.", "Our own script averages the atoms' charges, and gives any maximum of the density on a bond between two like atoms of a non-metal or metalloid to those atoms.", "Electrons between the atoms, as in an electride, count as an atom's unless the density has a maximum there.", "The values leave out spin–orbit coupling."], "structure": {"cell": {"a": 5.159}, "sites": [["Nb", "6f", 0.2476, 0, 0.5], ["Ru", "1a", 0, 0, 0], ["Pt", "1b", 0.5, 0.5, 0.5]], "relaxed_in": "r²SCAN", "starting_structure": "a calculated one, made by putting other elements into a structure from the Materials Project or the Crystallography Open Database and relaxing it with the learned potential PET-OMat"}, "values": {"mean_charges_e": {"Nb": 0.66, "Ru": -1.79, "Pt": -2.15}, "mean_basin_volumes_Å3": {"Nb": 15.3, "Ru": 21.8, "Pt": 23.4}}, "ground_state": {"method": "r²SCAN", "program": "our DFT code", "energy_above_hull_meV_per_atom": 0, "magnetic_order": "none"}, "run_times": {"this_property": ["Our DFT code, r²SCAN single point with Bader charges (8 atoms, 686 k-points): 19 s on 4 vCPUs (AMD EPYC)."]}}